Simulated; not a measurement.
{"formula": "Ba2PtTiO6", "space_group": "Fm-3m", "property": "relaxed structure and formation energy", "method": {"name": "r²SCAN", "program": "our DFT code", "known_error": "On oxides and halides in our tests, it missed measured formation enthalpies by 0.07 eV per atom and volumes by 1% on average. Its competing phases and elements may have used any of our builds. Put on one zero, their energies agreed within 0.13 meV per atom in nine of ten, but about one magnetic run in fifty ended in another state."}, "notes": ["A learned potential took the relaxation's first steps, and DFT finished it. No distortion of lower symmetry was looked for, except any that an order of spins or orbitals brings, so the crystal may be unstable against one.", "The values with spin–orbit coupling rest on a further run, with no atom moved. All the others leave it out. In our tests on six compounds, our DFT code and VASP differed by 0.01 eV per atom on average in the coupling's effect on the formation energy.", "The hull is built from a list of measured and predicted phases of these elements, in the same method. Most of those were relaxed by a learned potential and then loosely by DFT, which in a few left the potential's cell as it was.", "In our tests the cohesive energies of 22 transition metals missed by 0.4 eV per atom on average, and a compound carries its elements' errors in proportion.", "The formation energy is relative to bcc Ba, fcc Pt, ω-Ti (lower in r²SCAN than its usual form) and O₂ molecules.", "Our list of phases has no other structure of this formula, so none was compared.", "In our tests on compounds of Rh, Ir, Pd, Pt or Au with oxygen or a halogen, the gap in r²SCAN was typically 30 to 50% narrower than HSE06's, which may itself be too wide."], "structure": {"cell": {"a": 8.018}, "sites": [["Ba", "8c", 0.25, 0.25, 0.25], ["Pt", "4a", 0, 0, 0], ["Ti", "4b", 0.5, 0.5, 0.5], ["O", "24e", 0.2536, 0, 0]], "relaxed_in": "r²SCAN", "before_relaxation": {"source": "a calculated one from the Alexandria database", "space_group": "Fm-3m", "cell": {"a": 8.111}, "sites": [["Ba", "8c", 0.25, 0.25, 0.25], ["Pt", "4a", 0, 0, 0], ["Ti", "4b", 0.5, 0.5, 0.5], ["O", "24e", 0.2539, 0, 0]]}}, "values": {"formation_energy_eV_per_atom": -2.558, "energy_above_hull_meV_per_atom": 19, "cohesive_energy_eV_per_atom": 5.71, "band_gap_eV": 1.27, "gap_is_direct": true, "least_direct_gap_eV": 1.27, "density_g_per_cm3": 7.91, "volume_Å3_per_atom": 12.88, "magnetic_order": "none", "formation_energy_with_spin_orbit_eV_per_atom": -2.57, "band_gap_with_spin_orbit_eV": 1.18, "least_direct_gap_with_spin_orbit_eV": 1.21, "dimensions_of_bonding": 3, "is_polar": false, "nearest_neighbours_Å": {"Ti–O": 1.98, "Pt–O": 2.03, "Ba–O": 2.83}, "neighbours": {"Ba": "12 O at 2.83 Å [BaO₁₂ cuboctahedron]", "Pt": "6 O at 2.03 Å [PtO₆ octahedron]", "Ti": "6 O at 1.98 Å [TiO₆ octahedron]", "O": "1 Ti at 1.98 Å, 1 Pt at 2.03 Å (Ti–O–Pt 180°) and 4 Ba at 2.83 Å"}, "shortest_distances_of_other_pairs_Å": {"Ba–Pt": 3.47, "Ba–Ti": 3.47}, "lowest_mixture_of_other_formulas": [{"formula": "Ba6PtTi5O18", "space_group": "P3m1", "share_of_atoms": 0.6, "formation_energy_eV_per_atom": -3.136, "structure_is_from": "the Materials Project"}, {"formula": "BaPtO3", "space_group": "P6_3cm", "share_of_atoms": 0.4, "formation_energy_eV_per_atom": -1.738, "structure_is_by_analogy": true}], "energy_above_that_mixture_meV_per_atom": 19}, "notes_on_the_results": {"notes": ["Through its 12 O, Ba shares faces with 6 Ba, 4 Pt and 4 Ti, and corners with 12 Ba. Through its 6 O, Pt shares faces with 8 Ba, and corners with 6 Ti. Through its 6 O, Ti shares faces with 8 Ba, and corners with 6 Pt.", "No moments survive from a start with parallel spins.", "The band gap is direct, at X. The conduction bands are as low at Γ, to within 0.01 eV."]}, "run_times": {"relaxation_and_ground_state": ["The learned potential PET-MAD, first guess at the structure, which DFT may not use (10 atoms): 11 s on 4 vCPUs (AMD EPYC).", "Our DFT code, r²SCAN single point, 3 runs (10 atoms): from 5 s (4×4×4 k-mesh) to 11 s (7×7×7 k-mesh) on 4 vCPUs (AMD EPYC), summing to 27 s.", "Our DFT code, r²SCAN relaxation (10 atoms, 4×4×4 k-mesh, 5 steps): 9 s on 4 vCPUs (AMD EPYC).", "Our DFT code, r²SCAN single point with band energies, 2 runs (10 atoms, 4×4×4 k-mesh): 5 s (bands at 6 k-points) and 9 s (bands at 33 k-points) on 4 vCPUs (AMD EPYC).", "Our DFT code, r²SCAN+SOC single point with band energies (10 atoms, 4×4×4 k-mesh, bands at 7 k-points): 13 s on 4 vCPUs (AMD EPYC).", "Together these used 4.9 vCPU-minutes."]}}